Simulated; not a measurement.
{"formula": "Sr2Sn", "space_group": "Pnma", "property": "point defect", "of": {"defect": "N on Sn's site"}, "method": {"name": "r²SCAN supercell at one k-point, searched from several starting structures in PBEsol, corrected for its size, and set against HSE06's band edges", "program": "VASP 6.6.1, with our DFT code for the band edges and the permittivity, and pydefect 0.10.1 for the correction"}, "notes": ["Charges from +1 to −3 were calculated, in a supercell of 48 atoms whose images lie 13.2 Å apart. There, at one mean-value k-point, away from Γ, VASP relaxed 22 defect structures with PBEsol, and then, with r²SCAN, the best at each charge that the defect held. A relaxation stops, often at its first step in the second functional, once it is predicted to gain under 4 meV more in the first or 8 meV in the second, and that gain is counted. One that runs out of steps may have up to 50 meV left. The size correction (after Kumagai and Oba) uses a static permittivity of 21 to 25 by axis, from our DFT code's perturbation theory with r²SCAN. That functional gives this crystal a direct gap of only 0.52 eV, so the permittivity is a rough one, from a coarse k-mesh that avoids the points of high symmetry.", "N₂ is taken as no richer than at 1000 K and 1 bar, and all else is at 0 K."], "caution": "Some of these results are doubtful; see the notes after them.", "values": {"host_band_gap_eV": 0.59, "stable_charges": [1, 0], "transition_levels": [{"charges": "+1/0", "above_valence_band_eV": 0.34, "below_conduction_band_eV": 0.26}], "formation_energy_with_fermi_level_at_valence_band_top_eV": {"+1": 0.9, "0": 1.23, "-1": 2.04, "-2": 2.79}, "formation_energy_with_fermi_level_in_mid_gap_eV": 1.19, "growth_for_these_energies": {"favours_the_defect": "most", "chemical_potentials_from_elements_at_0_K_eV": {"N": -2.34, "Sn": -2.26}, "in_equilibrium_with": ["solid Sr₆Sn₂N from Alexandria"]}, "unpaired_electrons": {"+1": 0, "0": 1}, "capture_of_a_carrier": {"charge_before": 0, "captures": "hole", "zero_phonon_line_eV": 0.34, "relaxation_energy_eV": 0.21, "mean_phonon_energy_meV": 24, "huang_rhys_factor": 8.5, "classical_barrier_to_nonradiative_capture_eV": 0.02, "emission_peak_if_radiative_eV": null, "emission_width_at_300_K_eV": null}}, "structure": {"cell": {"a": 8.462, "b": 5.377, "c": 10.102}, "sites": [["Sr", "4c", 0.0205, 0.25, 0.1793], ["Sr", "4c", 0.1544, 0.25, 0.5745], ["Sn", "4c", 0.2518, 0.25, 0.8941]], "relaxed_in": "r²SCAN", "starting_structure": "a measured one from the Crystallography Open Database"}, "ground_state": {"method": "r²SCAN", "program": "our DFT code", "energy_above_hull_meV_per_atom": 0, "magnetic_order": "none"}, "notes_on_the_results": {"notes": ["Aligned by the mean electrostatic potential, HSE06's valence-band top lies 0.10 eV below r²SCAN's, and its conduction-band bottom 0.03 eV below r²SCAN's, whose gap is 0.52 eV with the supercell's settings. These values leave out spin–orbit coupling, which narrows the ground state's gap by 0.02 eV. Unless it is said below, a deep level stays put while those edges move, so its depth changes by that edge's shift.", "No negative state was found to be stable in the gap (though the crossing (0/−1) lies only 0.22 eV inside the conduction band).", "At a charge of +1, it has 5 Sr at 2.49 to 2.57 Å, where Sn had 9 Sr at 3.33 to 3.96 Å (of which 5 Sr are now 5.28 to 5.44 Å away), and lies 2.2 Å off the site. At a charge of 0, with one unpaired electron and 31% of the atoms' spin on one N, it has 5 Sr at 2.45 to 2.55 Å, where Sn had 9 Sr at 3.33 to 3.96 Å (of which 5 Sr are now 5.29 to 5.53 Å away), and lies 2.3 Å off the site.", "At a charge of 0 the defect can capture a hole from the valence-band top, which frees 0.34 eV. The atoms then move, by 3.2 amu^½ Å in mass-weighted distance, and give 0.21 eV to phonons, so the emission peaks at 0.13 eV. Of that relaxation, 0.06 eV is the correction for the cell's size, mostly for the ions' polarisation beyond it. The motion and its forces are only those within the cell. By the forces that set off that motion, the phonons' mean energy is 24 meV, and so the Huang–Rhys factor is 8.5. That makes the band 0.17 eV wide at half its height in the cold, and 0.25 eV at 300 K. The two states' parabolas cross 0.02 eV up, which is the classical barrier to capture without light. Any error in HSE06's gap passes into these energies. Stiff modes rule the phonons' mean energy, so the Huang–Rhys factor is a lower bound. By these energies so much of what the capture frees goes to phonons that it would hardly give light, so its peak and width are only for information. In our tests in GaN, this method's emission peaks were 0.15 to 0.9 eV too low.", "With the Fermi level at the valence-band top, the formation energy is 4.16 eV at a charge of −3. By these runs that charge is never stable, and in a larger cell the defect may not keep it.", "At a charge of +1 and 0 it has moved so far that it is really an interstitial beside a vacancy. Only the nearest neighbours are listed, so longer bonds may be left out.", "The remaining notes are on the crystal's structure and ground state.", "Learned potentials relaxed some other structures of this formula and put them higher, and DFT didn't calculate them, so one may still be lower.", "At its size, the gap in r²SCAN is typically 20 to 40% too narrow, by our tests, and can be under half the real one."], "on_the_method": {"known_error": "Twenty donors' levels were 0.15 eV from measured ones on average, but the seven deeper than 0.1 eV were 0.4 off and the worst 1.4; formation energies were 0.5 eV off for Schottky and Frenkel pairs, nearly all in halides, and a like calculation of neutral oxygen vacancies was 0.8 eV off."}}, "run_times": {"this_property": ["Our DFT code, r²SCAN single point, 2 runs (12 atoms): 14 s (24 k-points) and 25 s (90 k-points) on 4 vCPUs (Intel Xeon).", "Our DFT code, HSE06 single point with band energies (12 atoms, 32 k-points, bands at 2 k-points): 91 s on 32 vCPUs (AMD EPYC).", "Our DFT code, r²SCAN single point with band energies (12 atoms, 54 k-points, bands at 4 k-points): 20 s on 4 vCPUs (Intel Xeon).", "Our DFT code, r²SCAN DFPT permittivity and Born charges with their ground state (12 atoms, 24 k-points): 2.7 min on 16 vCPUs (AMD EPYC).", "Our DFT code, r²SCAN DFPT Γ-point phonons with their ground state (12 atoms, 24 k-points): 6.1 min on 16 vCPUs (AMD EPYC).", "pydefect, finite-size charge corrections, 25 runs: 2 to 3 s each on 4 vCPUs (AMD EPYC), summing to 62 s.", "Its runs, timed or not, include those on the perfect crystal, and any on an element, but not those behind its hull of competing phases."]}}